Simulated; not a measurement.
{"step": "HfH(NH2)* → HfH* + NH2*", "face": "HfN(100)", "about": "Part of a network of reactions for the thermal atomic layer deposition of HfN on itself. The slab was cut from the crystal at rev-vdW-DF2's lattice (a = 4.529 Å), and is 6.9 Å thick, with its lowest 50% of atoms held and Hf and N outermost. In rev-vdW-DF2 it had the lowest surface energy of 6 endings with the film's own formula, of 6 low-index faces that aren't polar, each in its smallest cell. In rev-vdW-DF2's tests of this slab with Cl, CO and an adatom, a finer k-mesh than the energies' moved an energy of adsorption by up to 0.02 eV (1.1%), a wider cell (where the site was the same) by 0.01 eV (0.6%), and more held layers by 0.07 eV (3.0%), where the percentages are of those energies' mean size. Its low work function can bring the program's warning of density in the vacuum, but 7.5 Å more vacuum moved the energies of NH₃, NH₂ and Br by at most 0.001 eV (0.1% of their binding). Vibrations are taken on a rigid slab, so by the reduced mass the stretch of a bond to one of its N, other than H's, can be a quarter or more too low.", "method": "Plane-wave PAW DFT in our DFT code. rev-vdW-DF2 made the structures and vibrations, from starts that learned potentials proposed, and r²SCAN+rVV10, optB88-vdW and RPBE are single points on those structures. optB88-vdW is close kin to rev-vdW-DF2, so their agreement shows little, and RPBE has no dispersion, so it binds large fragments too weakly. A star marks what is adsorbed. Each fragment is alone in its cell on a clean face, where a film that grows is crowded and rough. Energies are electronic, with no zero-point energy unless they say so. The slab is Hf40N40, with its lowest 40 atoms held, in a cell of 1.03 nm² by 22.5 Å, with a dipole correction. Its k-mesh is 2×2 shifted for structures and 3×3 for energies, which are extrapolated from a Gaussian smearing of 0.2 eV. Each energy had a search for lower electronic states. rev-vdW-DF2's also tested for a magnet, and the other methods have spin only where it found one. Wavenumbers are with the slab held still, so by the reduced mass the stretch of a bond to one of its atoms is too low, by up to about half where that atom is much the lighter. Reactants and products are each at their lowest found, and apart, from runs that aren't among those timed here. Atoms count as bonded within 1.22 times the sum of their covalent radii plus 0.1 Å, and hollows of different stacking aren't told apart.", "search": "The learned potential PET-MAD began 18 scans and 40 guesses with the bonds half made, and refined the lowest, which it also tried at 24 other places. Another learned potential climbed from 32 copies of the lowest tops. DFT tried 2 of the lowest paths, and a lower one may exist. Moves between sites and conformers are taken to be faster than the step. One calculator jumped between all these structures, which is the likely cause of any warning on its trajectory's energy.", "known_errors": ["Against 15 barriers of small molecules on Ru, Rh, Ir and NiAl, derived from measurements (three are those of functionals that match molecular beams, one of them RPBE), the mean absolute error was 0.41 eV (46% of the mean size) in rev-vdW-DF2, 0.50 (55%) in r²SCAN+rVV10, 0.35 (39%) in optB88-vdW and 0.16 (18%) in RPBE. On average rev-vdW-DF2 put the 7 from the gas 0.56 eV (77%) too low, the 5 splittings on the surface 0.29 eV (31%) too low and the 3 recombinations 0.28 eV (22%) too high. In rev-vdW-DF2, 29 differences between them of over 0.2 eV (0.87 on average) were 58% off, and 86% had the right sign. So rev-vdW-DF2 missed our pass mark (0.2 eV and 25%, with differences under 50% off and 85% right in sign). RPBE met it. Trends between faces are barely tested. No measured case had a halogen, a precursor or a large ligand, or was on Mo or a silicide.", "In all 26 whole reactions that were checked against tabulated enthalpies (of metal halides, carbonyls and RuO₄), all four methods put the way from the gaseous precursor to the film too far uphill, by a mean 1.6 to 1.9 eV a molecule (47% to 57% of the mean size). Their spread doesn't show this error, and how it's shared among the steps is unknown.", "A random 162 steps were searched again on PET-MAD alone, about three times as hard and from another seed. In rev-vdW-DF2 its top was over 0.1 eV lower (about 14% of a typical barrier) in 24, and that much higher in 11. Only 10 of the lower ones were converged saddles that lead to the products, and those were at most 0.5 eV lower.", "As a test of the program alone, VASP made r²SCAN+rVV10 single points on the same structures for 1099 steps of smaller fragments without spin. Its barriers differed from our DFT code's by a mean 0.004 eV (0.6% of their mean size), and by at most 0.03."], "outcome": "The top is a saddle that was converged on DFT's forces, with a negative curvature along its mode. DFT relaxations from its two sides gave the structures before and after it. Those could stop at 0.05 eV/Å, so either may be a shelf and no true minimum.", "top_above_the_reactants_eV": {"rev-vdW-DF2": 1.34, "r²SCAN+rVV10": 1.41, "optB88-vdW": 1.31, "RPBE": 1.36, "range": "0.10 eV, 7% of their mean size (0.10 eV without RPBE)"}, "reaction_energy_eV": {"rev-vdW-DF2": 1.33, "r²SCAN+rVV10": 1.24, "optB88-vdW": 1.28, "RPBE": 1.3, "range": "0.09 eV, 7% of their mean size (0.09 eV without RPBE)", "signs": "agree"}, "rates": {"about": "By transition-state theory, at kT/h over the highest in free energy of the top and the two sides, with no tunnelling, diffusion or count of equivalent paths. Where two fragments meet, a constant is per site, and is to be multiplied by both coverages. The adsorbate's atoms vibrate harmonically on a rigid slab, with imaginary modes and those under 50 cm⁻¹ raised to that, which understates the entropy of what is loosely bound.", "°C": [200, 300, 400], "forward": {"rev-vdW-DF2_zero_point_change_to_the_top_eV": 0.0, "rev-vdW-DF2_prefactor_over_the_top_at_300_°C_per_s": "4.2e+12", "log10_rate_constant_per_s": {"rev-vdW-DF2": [-1.7, 0.8, 2.5], "r²SCAN+rVV10": [-2.4, 0.2, 2.1], "optB88-vdW": [-1.3, 1.1, 2.8], "RPBE": [-1.9, 0.7, 2.5], "range": [1.1, 0.9, 0.7], "range_without_RPBE": [1.1, 0.9, 0.7]}}, "backward": {"rev-vdW-DF2_zero_point_change_to_the_top_eV": -0.02, "rev-vdW-DF2_prefactor_over_the_top_at_300_°C_per_s": "4.9e+12", "log10_rate_constant_per_s": {"rev-vdW-DF2": [12.8, 12.8, 12.8], "r²SCAN+rVV10": [11.1, 11.4, 11.6], "optB88-vdW": [12.6, 12.6, 12.6], "RPBE": [12.3, 12.4, 12.4], "range": [1.7, 1.4, 1.2], "range_without_RPBE": [1.7, 1.4, 1.2]}}}, "in_rev-vdW-DF2": {"apart": {"HfH(NH2)*": "Hf to 4 Hf and 1 N; H to 1 Hf; N to 1 Hf", "HfH*": "Hf to 4 Hf and 1 N; H to 1 Hf", "NH2*": "N to 2 Hf"}, "along_the_path": {"before": {"eV_against_the_top_on_the_structures_mesh": -1.32, "parting_Hf1–N3_Å": 2.17, "bonded": "Hf to 4 Hf and 1 N; H to 1 Hf; N to 1 Hf"}, "top": {"eV_against_the_top_on_the_structures_mesh": 0.0, "parting_Hf1–N3_Å": 3.14, "bonded": "Hf to 4 Hf and 1 N; H to 1 Hf; N to 2 Hf"}, "after": {"eV_against_the_top_on_the_structures_mesh": -0.06, "parting_Hf1–N3_Å": 3.63, "bonded": "Hf to 4 Hf and 1 N; H to 1 Hf; N to 2 Hf"}}, "at_the_top": {"bonds_to_the_slab_Å": {"Hf1–N(s)": [2.08], "Hf1–Hf(s)": [2.99, 3.03, 3.13, 3.15], "H2–Hf(s)": [2.02], "N3–Hf(s)": [2.28, 2.64]}, "own_bonds_Å": {"Hf1–H2": 1.95, "N3–H4": 1.03, "N3–H5": 1.03}, "bader_charge_e": -0.62, "bader_charges_e": {"Hf1": 0.68, "H2": -0.62, "N3": -1.29, "H4": 0.3, "H5": 0.31}, "work_function_eV": {"clean": 2.87, "with_it": 2.88}, "d_band_centre_of_the_bonded_atoms_when_clean_eV": 1.44, "largest_move_of_a_slab_atom_Å": 0.2, "wavenumbers_cm-1": "148i 70 80 155 202 384 531 534 627 703 1070 1363 1471 3295 3400", "structure_Å": "Hf1 0.00 0.00 2.02; H2 -1.78 0.78 1.97; N3 3.09 -0.57 1.92; H4 2.95 0.30 2.44; H5 3.37 -1.30 2.59; Hf(s) 0.91 2.01 -0.05; Hf(s) 1.94 -1.08 0.01; Hf(s) -2.20 0.95 0.00; Hf(s) -1.12 -2.13 -0.02; N(s) -0.13 -0.05 -0.06; Hf(s) 4.84 -0.10 -0.01"}}, "run_times": ["a search for a fragment's poses with the learned potential PET-MAD (85 atoms): 211 s on 16 vCPUs (Intel Xeon).", "a search for a step's saddles with the learned potential PET-MAD (85 atoms): 569 s on 16 vCPUs (Intel Xeon).", "rev-vdW-DF2 search for a saddle and its ends in our DFT code, with the learned potential PET-MAD choosing the steps (85 atoms): 896 s on 16 vCPUs (AMD EPYC).", "rev-vdW-DF2 relaxation of a slab in our DFT code (80 atoms): 41 s on 16 vCPUs (AMD EPYC).", "rev-vdW-DF2 single point on a slab in our DFT code, with a search for lower electronic states, 3 runs (80 to 85 atoms): 29 to 517 s each on 16 vCPUs (AMD EPYC).", "r²SCAN+rVV10 single point on a slab in our DFT code, with a search for lower electronic states, 2 runs (80 to 85 atoms): 399 to 524 s each on 16 vCPUs (Intel Xeon).", "optB88-vdW single point on a slab in our DFT code, with a search for lower electronic states, 2 runs (80 to 85 atoms): 82 to 164 s each on 16 vCPUs (AMD EPYC, Intel Xeon).", "RPBE single point on a slab in our DFT code, with a search for lower electronic states, 2 runs (80 to 85 atoms): 51 to 96 s each on 16 vCPUs (AMD EPYC, Intel Xeon).", "searches for saddles and their ends with a learned potential, and not DFT (85 atoms): 28 s on one shared H100.", "rev-vdW-DF2 force constants of an adsorbate by finite differences in our DFT code (85 atoms): 473 s on 16 vCPUs (AMD EPYC)."]}